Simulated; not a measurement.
{"formula": "AcZnAsO", "space_group": "P4/nmm", "property": "orbital make-up of the electronic states", "method": {"name": "r²SCAN, with Löwdin's projections of the states", "program": "our DFT code", "known_error": "In our tests on 61 crystals, our DFT code and VASP agreed within 0.05 eV on a centre and 1 point on a share nine times in ten, but another choice of orbitals often changes a share by 10 to 60% of itself, and typically moves a centre by 0.1 eV, or by 0.3 for an early metal's d and 0.7 for a metal's p."}, "notes": ["Our DFT code projects the states on free atoms' orbitals, made orthogonal by Löwdin's method, and our own script averages over energy, so counts and shares are approximate.", "A shell's centre is the mean energy of the middle 80% of its filled states, over all its element's atoms, and its marks are the means around their 10% and 90% points. Its count includes its share of the bonds, so a formally empty shell has one too.", "What a shell has below the lowest energy that is counted, as in the 2s bands of N, O and F, is left out, so its count can be short.", "In our tests against measurement (in arXiv:1505.05245 and arXiv:2007.11150), r²SCAN put the d states of Zn and Cd 1.6 to 3.2 eV too high.", "Energies are from the valence-band top, and states are counted down to −12 eV, or −17 for Zn 3d and As 4s. A shell may have gaps between its marks, so its centre is a mean and needn't be a level. Weight in a distant band can pull a mark far out, and the centre too.", "The shares of the highest filled and the lowest empty state are means over any states that are degenerate with them. Those within 0.3 eV can differ, since a flatter band nearby can outweigh that state.", "The d shell of Ac is wide enough to take in part of the neighbours' states, so its weight in the filled states can be too high.", "The f shell of Ac is empty in the free atom, so its count is mixed in from other states, and its weight in the filled states depends much on the projection.", "r²SCAN puts the empty f levels of Ac too low, so their share of the lowest empty states can be too high.", "The values leave out spin–orbit coupling.", "The remaining notes are on the crystal's structure and ground state.", "With spin–orbit coupling a gap in r²SCAN is usually too narrow, so it needn't be nearer the real one than the gap without."], "caution": "Some of these results are doubtful; see the notes after them.", "values": {"filled_shells": {"Ac 6d": {"electrons_per_atom": 1.3, "centre_eV": -3.69, "lower_mark_eV": -7.5, "upper_mark_eV": -1.9}, "Ac 5f": {"electrons_per_atom": 0.5, "centre_eV": -3.08, "lower_mark_eV": -7.2, "upper_mark_eV": -1.2}, "Zn 3d": {"electrons_per_atom": 10.0, "centre_eV": -7.26, "lower_mark_eV": -7.5, "upper_mark_eV": -7.0}, "As 4s": {"electrons_per_atom": 1.7, "centre_eV": -10.59, "lower_mark_eV": -11.6, "upper_mark_eV": -5.9}, "As 4p": {"electrons_per_atom": 4.3, "centre_eV": -2.4, "lower_mark_eV": -5.3, "upper_mark_eV": -0.7}, "O 2p": {"electrons_per_atom": 4.6, "centre_eV": -3.35, "lower_mark_eV": -4.1, "upper_mark_eV": -2.4}}, "shares_within_0.3_eV_of_the_valence_band_top_percent": {"As 4p": 82, "Ac 6d": 4, "Zn 3d": 4, "O 2p": 4, "Ac 5f": 3, "the rest": 3}, "shares_within_0.3_eV_of_the_conduction_band_bottom_percent": {"Ac 6d": 13, "Ac 5f": 8, "As 4p": 3, "Zn 3d": 1, "O 2p": 1, "the rest": 75}, "shares_of_the_highest_filled_state_percent": {"As 4p": 83, "O 2p": 5, "Zn 3d": 4, "Ac 6d": 4, "Ac 5f": 2, "the rest": 2}, "shares_of_the_lowest_empty_state_percent": {"Ac 6d": 16, "Ac 5f": 8, "Zn 3d": 1, "the rest": 75}}, "structure": {"origin_choice": 2, "cell": {"a": 4.181, "c": 9.337}, "sites": [["Ac", "2c", 0.25, 0.25, 0.3608], ["Zn", "2a", 0.75, 0.25, 0], ["As", "2c", 0.25, 0.25, 0.8393], ["O", "2b", 0.75, 0.25, 0.5]], "relaxed_in": "r²SCAN", "starting_structure": "a calculated one from the Open Quantum Materials Database"}, "ground_state": {"method": "r²SCAN", "program": "our DFT code", "energy_above_hull_meV_per_atom": 0, "magnetic_order": "none"}, "notes_on_the_results": {"notes": ["The rest of the states lies in shells that aren't named, such as most elements' outer s, or in no orbital, as between the atoms. At the conduction-band bottom it is so large that the named shells are a poor description. Most metals' empty p shells aren't projected on, so their neighbours' counts and shares take in part of that weight.", "The remaining notes are on the crystal's structure and ground state.", "At its size, the gap in r²SCAN is typically 20 to 40% too narrow, by our tests, and can be under half the real one."]}, "run_times": {"this_property": ["Our DFT code, r²SCAN single point with density of states (8 atoms, 147 k-points, 1,014-point k-mesh for the density of states): 9 s on 16 vCPUs (AMD EPYC)."]}}